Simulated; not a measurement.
{"formula": "Ta2Ni", "space_group": "I4/mcm", "property": "core-level shift in X-ray photoemission", "of": {"line": "Ni 2p", "reference": "NiAl, in space group 221"}, "method": {"name": "r²SCAN without spin–orbit coupling, with a core electron lifted to the Fermi level on one atom in a supercell of 24 atoms, and the valence electrons relaxed (ΔSCF). Our own script subtracts the reference crystal's result", "program": "VASP 6.6.1", "known_error": "In our tests on 43 lines of metals it missed the measured shifts by 0.3 eV on average, and Pd's and Pt's in intermetallics were about 0.6 too high."}, "notes": ["A positive shift is a higher binding energy than the reference's. The initial-state part is from the level's depth in the ground state, and the screening part is positive where the hole is screened less well than in the reference. Satellites, vibrations and surfaces are left out.", "The level's depth is from the crystal's own cell, and the screening part from two runs of the supercell with the same settings, with the hole and without. There the hole's atom is a species of its own, and the others may have softer PAW files.", "The reference was calculated at its measured structure."], "values": {"binding_energy_from_the_fermi_level_eV": 853.25, "binding_energy_shift_eV": 0.45, "initial_state_part_eV": 0.69, "screening_part_eV": -0.24, "counted_from": "the Fermi level", "reference_counted_from": "the Fermi level"}, "structure": {"cell": {"a": 6.189, "c": 4.842}, "sites": [["Ta", "8h", 0.159, 0.659, 0], ["Ni", "4a", 0, 0, 0.25]], "relaxed_in": "r²SCAN", "starting_structure": "a measured one from the Crystallography Open Database"}, "ground_state": {"method": "r²SCAN", "program": "our DFT code", "energy_above_hull_meV_per_atom": 0, "magnetic_order": "none"}, "run_times": {"this_property": ["VASP, r²SCAN ground state with its core levels, 2 runs: 33 s (2 atoms, 8,788 k-points) and 1.7 min (6 atoms, 10×10×10 k-mesh) on 16 vCPUs.", "VASP, r²SCAN ΔSCF core-level binding energy from a ground state and a core-hole run, 2 runs (4×4×4 k-mesh): 3.6 min (24 atoms) and 3.7 min (32 atoms) on 16 vCPUs (AMD EPYC).", "Together these used 2.5 vCPU-hours.", "Its runs, timed or not, include those on its reference."]}}